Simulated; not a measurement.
{"formula": "MgCrF6", "space_group": "R-3", "property": "magnetic ordering temperature, exchange couplings and magnons", "method": {"name": "r²SCAN+U (U = 1 eV on Cr) fit to collinear orders' energies, with a classical Monte Carlo", "program": "The DFT code and UppASD 6.0.2", "known_error": "On oxides and fluorides with a U it was mostly too low, and came within a quarter of the measured ordering temperature for 7 of 9 in our first test but only 1 of 11 in a second, where it gave 0.1 to 2 times the measured one, and it was far too high for a ferromagnetic iodide."}, "notes": ["The couplings are from the energies of collinear orders, with the relaxed crystal held. 20 runs were made, in cells of up to 32 atoms. The k-meshes have 24 to 60 points.", "The Curie–Weiss temperature is much rougher than an ordering temperature, and can have the wrong sign where couplings compete.", "A coupling's neighbours are the number of such pairs that an atom of its first site has, on average.", "With the same couplings, quantum spins S would have mean-field and Curie–Weiss temperatures (S + 1)/S times as large as these classical ones.", "With a U the couplings and magnons may still be too strong. Classical spins order too low, which can hide that in the temperature.", "The remaining notes are on the crystal's structure and ground state.", "In our tests on five chlorides and bromides, the gap in r²SCAN with a U was up to 1.5 eV too narrow. We have tested no fluoride, whose gap may be several eV too narrow.", "r²SCAN+U can choose the wrong magnetic order, or give one to a crystal that really has none."], "values": {"curie_temperature_K": 7.0, "mean_field_temperature_K": 8.9, "curie_weiss_temperature_K": 8.9, "model_keeps_the_order": true, "magnon_bandwidth_meV": 3.1, "spin_wave_stiffness_meV_Å2": 10, "exchange_stiffness_pJ_per_m": 0.08, "mean_spins_with_what_they_induce_μB": {"Cr": 2.0}, "chief_couplings": [{"pair": "Cr–Cr", "distance_Å": 5.02, "neighbours": 6, "J_meV": 0.14}, {"pair": "Cr–Cr", "distance_Å": 5.27, "neighbours": 6, "J_meV": 0.24}, {"pair": "Cr–Cr", "distance_Å": 7.28, "neighbours": 6, "J_meV": 0.0}, {"pair": "Cr–Cr", "distance_Å": 8.84, "neighbours": 6, "J_meV": 0.0}, {"pair": "Cr–Cr", "distance_Å": 9.27, "neighbours": 6, "J_meV": 0.0}]}, "structure": {"cell": {"a": 5.018, "c": 13.209}, "sites": [["Mg", "3a", 0, 0, 0], ["Cr", "3b", 0, 0, 0.5], ["F", "18f", 0.0164, 0.3966, 0.2468]], "relaxed_in": "r²SCAN+U (U = 1 eV on Cr)", "starting_structure": "a measured one from the Crystallography Open Database"}, "ground_state": {"method": "r²SCAN+U", "program": "dft", "energy_above_hull_meV_per_atom": 0, "magnetic_order": "ferromagnetic"}, "notes_on_the_results": {"notes": ["They are fitted to E = −Σ J e·e over pairs of unit vectors, so a positive J favours parallel spins. There are 7 couplings, out to 9.3 Å, which take in those of longer bonds. Of the couplings, 2 are too small to tell from none, and taken as none. The fit misses the energies by 0.00 meV per spin, where those energies span 1.5 meV per spin.", "All of one atom's couplings add up to: Cr +2.29 meV.", "In the model this order is stable against every small turn, so no spiral, canting or other order lies lower.", "The magnons are from linear spin-wave theory without anisotropy. Their stiffness is the geometric mean of three principal values that run from 8.5 to 14 meV Å²."]}, "run_times": {"this_property": ["r²SCAN+U single point, 4 runs (spin-polarised): from 16 s (16 atoms, 49 k-points) to 52 s (32 atoms, 25 k-points) on 4 vCPUs (Intel Xeon), summing to 2.0 min.", "r²SCAN+U single point, 16 runs (spin-polarised): from 5 s (16 atoms, 60 k-points) to 46 s (32 atoms, 30 k-points) on 16 vCPUs, summing to 5.9 min.", "UppASD, classical Heisenberg Monte Carlo temperature scan with the model's ground state and spin waves (1 spin and 15 couplings per cell, supercells of some thousands of spins): 30 s on 16 vCPUs (AMD EPYC).", "Together these used 1.8 vCPU-hours."]}}